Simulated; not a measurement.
{"material": "amorphous Si₅₆B₄₄ at 2.219 g/cm³", "family": "covalent amorphous films", "design": {"base": "B", "second": "Si", "second_percent": 56, "third": null, "third_percent": 0, "fourth": null, "fourth_percent": 0, "packing": 94}, "nominal_atomic_percent": {"B": 44.0, "Si": 56.0}, "method": "One cell of this glass, which learned potentials quenched from the melt and DFT then relaxed. One cell's values scatter about the glass's. Springs hindered gas molecules from forming while it was hot, and where there is Si they also hinder any O from bonding to C or H. The density is an input. So fast a quench leaves far more dangling bonds than a real film has, and the composition may really crystallise or unmix. VASP then calculated the cells in r²SCAN+rVV10 at one k-point, without spin. A cell counts as relaxed if no force is over 0.15 eV/Å. A learned potential proposes how the ions follow a strain or a field, and directions in which it slides are pinned. That can leave one cell's modulus a fifth too high. The moduli are Voigt's averages, an upper bound. Neighbours are counted within 0.4 Å of the sum of their covalent radii but not across four-membered rings, and their means are over the atoms other than hydrogen. The mean bond length averages each kind of bond's median, and leaves out bonds to hydrogen. The formation energy is from the elements' crystals and molecules, whose runs had their own cutoff and k-meshes, with no correction. The electrons' responses are plain r²SCAN's. The spectrum is of independent electrons on a finer mesh, with the empty bands raised by HSE06's shift. The index is at 633 nm, from ε∞ in a finite field, with that spectrum's dispersion. A defect's absorption can pull a cell's index below √ε∞.", "check_against_measurements": {"summary": "Against measurements on deposited films, at their measured densities, this method's mean error, and its root-mean-square error in a change, were: Young's modulus 15% high and 31% (9 cases, and 4 with no value); index 31% high and 76% (10 cases, and 7 with no value); dielectric constant κ 4% low and 23% (13 cases, and 1 with no value). Over amorphous materials of all sorts, they were 1% high and 2% for 50 bond lengths, and 1% high and 13% for 53 coordination numbers. The index did no better than predicting no change. No formation energy or thermal conductivity was compared.", "properties": {"Young's modulus": {"bar": "missed, with an error in a change of 31%, against a bar of 22% and 143% for predicting no change", "least_change_taken_as_resolved": "37%"}, "dielectric constant κ": {"bar": "missed, with an error in a change of 23%, against a bar of 15% and 40% for predicting no change", "least_change_taken_as_resolved": "27%"}, "mean bond length": {"bar": "missed, with an error in a change of 2.7% among films, against a bar of 2% and 22% for predicting no change", "least_change_taken_as_resolved": "4%"}, "mean coordination number": {"bar": "missed, with an error in a change of 13% (15% among films), against a bar of 10% and 69% for predicting no change", "least_change_taken_as_resolved": "17%"}}, "failed": {"refractive index": "an error in a change of 76%, against a bar of 3.5% and 18% for predicting no change"}}, "atoms_in_the_cell": {"B": 44, "Si": 56}, "density_g_per_cm3": 2.219, "youngs_modulus_gpa": 136.324, "mean_coordination": 4.72, "mean_bond_length_angstrom": 2.091, "formation_energy_ev_per_atom": 0.319, "pressure_gpa": -4.143, "bulk_modulus_gpa": 77.439, "shear_modulus_gpa": 56.491, "failures": [], "structure_from_the_learned_potential": {"cubic_cell_side_angstrom": 11.53, "positions_angstrom": {"B": [[5.334, 2.802, 6.858], [5.025, 6.122, 8.937], [10.316, 9.276, 7.716], [11.041, 3.963, 3.718], [8.557, 4.462, 1.37], [9.967, 7.55, 10.277], [1.099, 10.661, 10.906], [4.588, 7.752, 9.512], [10.49, 6.052, 3.322], [7.838, 9.608, 10.782], [10.294, 2.593, 2.701], [0.676, 5.057, 10.032], [8.29, 1.703, 10.041], [10.759, 10.773, 10.515], [9.251, 3.309, 3.937], [3.341, 6.522, 9.089], [0.601, 3.288, 9.907], [9.18, 11.052, 1.585], [9.278, 5.088, 4.098], [9.789, 7.734, 8.54], [7.998, 4.715, 8.581], [10.27, 5.119, 1.273], [8.987, 10.529, 7.894], [8.215, 8.051, 9.637], [2.432, 6.524, 7.285], [9.858, 3.332, 1.107], [1.856, 4.086, 10.823], [9.376, 10.226, 0.054], [0.156, 9.812, 9.586], [0.205, 5.276, 2.555], [8.585, 2.858, 2.3], [8.901, 2.953, 9.176], [11.333, 8.198, 9.309], [8.982, 8.44, 11.386], [10.636, 10.879, 8.6], [2.292, 5.733, 10.472], [9.327, 4.585, 9.532], [10.73, 8.973, 11.048], [8.561, 8.8, 7.876], [8.993, 5.782, 2.428], [8.052, 4.396, 3.062], [7.696, 9.837, 9.004], [11.337, 3.779, 1.896], [4.717, 8.985, 8.328]], "Si": [[2.474, 7.106, 0.479], [0.954, 9.001, 0.558], [2.647, 11.387, 9.818], [3.543, 3.183, 7.864], [4.678, 7.907, 0.087], [8.272, 7.553, 1.669], [1.258, 6.742, 8.933], [3.076, 9.974, 7.742], [9.731, 5.863, 7.784], [1.856, 1.902, 8.964], [2.654, 3.597, 2.864], [0.209, 0.844, 7.647], [6.992, 6.264, 9.587], [10.32, 2.561, 10.822], [1.246, 3.328, 4.78], [8.741, 2.417, 5.728], [7.234, 3.804, 6.958], [3.932, 4.496, 9.779], [7.686, 1.017, 1.771], [6.039, 9.82, 0.434], [0.066, 4.405, 8.063], [10.748, 8.04, 3.841], [2.151, 5.986, 2.569], [4.971, 11.473, 10.645], [5.718, 0.778, 6.82], [10.163, 2.565, 7.58], [0.406, 0.762, 0.436], [1.484, 0.986, 5.568], [4.786, 3.563, 2.146], [6.131, 4.904, 3.403], [1.427, 2.981, 0.941], [5.287, 4.465, 5.637], [3.65, 11.368, 5.908], [7.071, 5.194, 0.169], [1.972, 4.596, 6.725], [0.252, 10.97, 4.289], [10.686, 0.598, 2.466], [1.927, 8.254, 6.313], [6.066, 6.715, 1.65], [5.308, 8.383, 6.443], [7.624, 8.093, 6.195], [9.043, 9.436, 2.836], [8.419, 5.812, 5.822], [4.472, 9.586, 4.475], [7.767, 9.941, 4.672], [8.038, 0.139, 6.275], [10.445, 5.688, 10.86], [6.288, 10.594, 2.814], [8.873, 11.377, 9.831], [4.464, 6.266, 6.986], [2.664, 8.013, 4.008], [5.85, 10.628, 8.652], [11.268, 9.132, 5.889], [6.603, 1.602, 11.214], [1.014, 9.225, 2.904], [5.401, 3.603, 11.45]]}}, "structure_relaxed_by_dft": {"cubic_cell_side_angstrom": 11.53, "positions_angstrom": {"B": [[5.294, 2.775, 6.814], [5.053, 6.035, 8.969], [10.254, 9.251, 7.626], [11.046, 4.007, 3.692], [8.608, 4.511, 1.356], [9.994, 7.649, 10.258], [1.127, 10.626, 10.933], [4.706, 7.68, 9.607], [10.606, 6.061, 3.464], [7.787, 9.611, 10.74], [10.3, 2.598, 2.688], [0.655, 5.075, 9.951], [8.186, 1.702, 9.982], [10.714, 10.762, 10.498], [9.3, 3.346, 3.938], [3.385, 6.504, 8.99], [0.567, 3.316, 9.861], [8.985, 11.048, 1.631], [9.308, 5.147, 4.098], [9.77, 7.741, 8.519], [7.954, 4.7, 8.528], [10.282, 5.063, 1.168], [8.971, 10.525, 7.849], [8.226, 8.086, 9.574], [2.504, 6.564, 7.231], [9.868, 3.313, 1.079], [1.811, 4.086, 10.795], [9.288, 10.242, 0.111], [0.162, 9.602, 9.893], [0.153, 5.286, 2.483], [8.611, 2.932, 2.296], [8.915, 2.958, 9.233], [11.377, 8.234, 9.003], [8.954, 8.465, 11.433], [10.605, 10.803, 8.654], [2.274, 5.739, 10.394], [9.244, 4.665, 9.502], [10.562, 9.054, 11.306], [8.533, 8.802, 7.802], [9.114, 5.818, 2.407], [8.1, 4.444, 3.069], [7.634, 9.792, 8.965], [11.36, 3.761, 1.824], [4.77, 8.919, 8.448]], "Si": [[2.45, 7.119, 0.416], [0.897, 8.979, 0.6], [2.668, 11.472, 9.951], [3.529, 3.17, 7.859], [4.71, 7.889, 0.152], [8.322, 7.594, 1.741], [1.234, 6.687, 8.758], [3.209, 10.141, 7.947], [9.714, 5.855, 7.751], [1.852, 1.894, 8.971], [2.624, 3.452, 2.816], [0.217, 0.768, 7.709], [7.004, 6.281, 9.626], [10.375, 2.47, 10.832], [1.248, 3.358, 4.771], [8.784, 2.449, 5.734], [7.214, 3.834, 6.89], [3.954, 4.459, 9.787], [7.639, 1.242, 1.729], [6.02, 9.853, 0.375], [0.086, 4.378, 7.977], [10.902, 8.025, 3.916], [2.126, 5.847, 2.411], [4.958, 0.014, 10.714], [5.755, 0.766, 6.794], [10.156, 2.514, 7.641], [0.242, 0.708, 0.418], [1.442, 1.01, 5.606], [4.771, 3.622, 2.189], [6.158, 4.949, 3.428], [1.417, 2.903, 0.879], [5.247, 4.392, 5.593], [3.626, 11.417, 5.969], [7.065, 5.251, 0.224], [1.999, 4.604, 6.695], [0.315, 10.985, 4.252], [10.588, 0.564, 2.49], [2.064, 8.385, 6.388], [6.105, 6.754, 1.735], [5.29, 8.22, 6.615], [7.548, 8.115, 6.139], [9.118, 9.435, 2.947], [8.388, 5.841, 5.797], [3.92, 9.213, 5.034], [7.728, 9.985, 4.662], [8.067, 0.169, 6.251], [10.458, 5.738, 10.791], [6.91, 10.718, 2.482], [8.807, 11.344, 9.819], [4.5, 6.134, 6.998], [2.683, 7.81, 3.723], [5.775, 10.729, 8.696], [11.365, 9.202, 5.89], [6.548, 1.688, 11.183], [1.114, 9.237, 2.891], [5.395, 3.682, 11.501]]}}, "run_times": ["melt and quenches on learned NEPs in LAMMPS, and an anneal on PET-MAD-S 1.6, 6 runs (100 atoms): 4,074 to 4,833 s each on 4 vCPUs (AMD EPYC).", "r²SCAN+rVV10 relaxation in VASP, 6 runs (100 atoms): 346 to 1,062 s each on 16 vCPUs (AMD EPYC, Intel Xeon).", "r²SCAN response to a field in VASP (100 atoms): 1,146 s on 16 vCPUs (AMD EPYC).", "r²SCAN+rVV10 force constants in VASP (100 atoms): 519 s on 16 vCPUs (AMD EPYC).", "r²SCAN+rVV10 elastic constants in VASP, 6 runs (100 atoms): 413 to 993 s each on 16 vCPUs (AMD EPYC, Intel Xeon).", "HSE06 levels in VASP, 4 runs (100 atoms): 51 to 84 s each on 16 vCPUs (AMD EPYC, Intel Xeon).", "r²SCAN optical spectrum in VASP, 4 runs (100 atoms): 269 to 385 s each on 16 vCPUs (AMD EPYC).", "r²SCAN response to a field in VASP, with no result, 3 runs: 50 to 3,121 s each on 16 vCPUs (AMD EPYC)."]}